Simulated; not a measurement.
{"formula": "CuRhSe2", "space_group": "R-3m", "property": "elastic stiffness", "method": {"name": "r²SCAN, from the stresses under strains of about 1% with the atoms relaxed, at 0 K", "program": "dft", "known_error": "In our tests of r²SCAN on semiconductors and insulators without moments, the bulk modulus was typically 6% from the measured one (167 crystals), and the shear modulus 4%, mostly too high (57)."}, "notes": ["The constants are the independent ones, in Voigt's notation, with x along a and y in the plane of a and b.", "The first three moduli are a polycrystal's, as Hill's means of Reuss's and Voigt's bounds, and they give the sound speeds and the Debye temperature. The hydrostatic bulk modulus is a single crystal's, in the limit of zero pressure. The minimum conductivity is Cahill's estimate of what vibrations alone would carry in the same solid fully disordered, at high temperature, and isn't the crystal's.", "An elastically stable crystal can still have unstable vibrations.", "The remaining notes are on the crystal's structure and ground state.", "r²SCAN puts Cu's and Ag's filled d levels too high, so such a compound's gap is typically 0.6 to 1.1 eV too narrow, and can close."], "caution": "Some of these results are doubtful; see the notes after them.", "structure": {"cell": {"a": 3.723, "c": 21.084}, "sites": [["Cu", "3a", 0, 0, 0], ["Rh", "3b", 0, 0, 0.5], ["Se", "6c", 0, 0, 0.107]], "relaxed_in": "r²SCAN", "starting_structure": "a calculated one from the Alexandria database"}, "values": {"bulk_modulus_GPa": 89.7, "shear_modulus_GPa": 22.1, "young_modulus_GPa": 61.2, "poisson_ratio": 0.39, "elastically_stable": true, "elastic_constants_GPa": {"C11": 120, "C12": 48.7, "C13": 70.2, "C33": 248, "C44": 7.2, "C14": -0.2}, "density_g_per_cm3": 6.38, "hydrostatic_bulk_modulus_GPa": 83.2, "bulk_modulus_bounds_GPa": [83.2, 96.2], "shear_modulus_bounds_GPa": [14.3, 29.9], "universal_anisotropy_index": 5.6, "bulk_over_shear_modulus": 4.06, "young_moduli_along_x_y_z_GPa": [91.7, 91.7, 189], "linear_compressibilities_along_x_y_z_per_TPa": [5.56, 5.56, 0.88], "longitudinal_sound_speed_km_per_s": 4.32, "transverse_sound_speed_km_per_s": 1.86, "mean_sound_speed_km_per_s": 2.1, "debye_temperature_K": 226, "minimum_lattice_thermal_conductivity_W_per_m_K": 0.59}, "ground_state": {"method": "r²SCAN", "program": "dft", "energy_above_hull_meV_per_atom": 119, "magnetic_order": "none"}, "notes_on_the_results": {"notes": ["The crystal is so anisotropic that its polycrystal's shear modulus, and what follows from that, is only a rough guide."]}, "run_times": {"this_property": ["r²SCAN relaxation in a fixed cell for the elastic constants, 4 runs (4 atoms, 722 k-points, 3 steps): 8 to 18 s each on 16 vCPUs, summing to 57 s.", "r²SCAN relaxation in a fixed cell for the elastic constants (4 atoms, 722 k-points, 1 step): 10 s on 4 vCPUs (Intel Xeon).", "Together these used 16 vCPU-minutes."]}}